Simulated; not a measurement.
{"formula": "GaAlVF6", "space_group": "P312", "property": "magnetic ground state among collinear orders", "method": {"name": "r²SCAN+U (U = 1 eV on V)", "program": "dft", "known_error": "On oxides and halides with a U in our tests, it told rightly whether a magnet has a net moment or is an antiferromagnet in 158 of 184, missed measured ordered moments by 0.3 μB on average, and gave an order to 10 of 11 that really have none. Its competing phases and elements may have used one too. Put on one zero, their energies agreed within 0.13 meV per atom in nine of ten, but about one magnetic run in fifty ended in another state."}, "notes": ["The moments are spins alone, and a site's is that within a sphere whose radius is about 0.4 of its atom's shortest bond.", "In our tests on five chlorides and bromides, the gap in r²SCAN with a U was up to 1.5 eV too narrow. We have tested no fluoride, whose gap may be several eV too narrow."], "caution": "Some of these results are doubtful; see the notes after them.", "values": {"magnetic_order": "ferromagnetic", "kind_of_order_is_decided_in_this_method": false, "net_moment_μB_per_formula_unit": 3.0, "magnetisation_T": 0.26, "site_moments_μB": {"V": 2.29}, "list_of_orders": [{"order": "spins opposed in 2/3 of the V–V pairs at 5.25 Å and all at 5.53 Å", "energy_meV_per_magnetic_atom": -0.3}, {"order": "spins opposed in 2/3 of the V–V pairs at 5.25 Å and none at 5.53 Å", "energy_meV_per_magnetic_atom": -0.2}, {"order": "parallel spins", "energy_meV_per_magnetic_atom": 0}, {"order": "spins opposed in none of the V–V pairs at 5.25 Å and all at 5.53 Å", "energy_meV_per_magnetic_atom": 0.0}]}, "structure": {"cell": {"a": 5.254, "c": 5.527}, "sites": [["Ga", "1a", 0, 0, 0], ["Al", "1d", "1/3", "2/3", 0.5], ["V", "1f", "2/3", "1/3", 0.5], ["F", "6l", 0.0386, 0.3893, 0.3157]], "relaxed_in": "r²SCAN+U (U = 1 eV on V)", "starting_structure": "a calculated one from the Alexandria database"}, "ground_state": {"method": "r²SCAN+U", "program": "dft", "energy_above_hull_meV_per_atom": 131}, "notes_on_the_results": {"notes": ["By their coarse meshes of k-points, the list's energies can be several meV off.", "The lowest orders that were compared lie within 1 meV per magnetic atom of each other, so in this method the crystal would order only below about 10 K, if at all, unless other pairs of spins couple more strongly.", "The magnetic order is undecided, since the lowest states are too close to rank with confidence. One of them has opposed spins and no net moment, and the values are for another.", "No state is clearly lower than this one, of those found from five collinear starts. The list's distances and energies, per V, are from rougher runs with fewer k-points, on the structure relaxed from parallel spins. With the full k-points, and relaxed only where that promised a gain, the best other state lies 0.2 meV per V lower. That is so slight that parallel spins are shown by convention. The gap depends on the order: in r²SCAN+U and on the same k-points, another state, with opposed spins and no net moment, has a gap that is 0.08 eV wider. The list leaves out the state without moments, which lies at +3443."]}}